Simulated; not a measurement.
{"formula": "SrLaSn2", "space_group": "Pmc2_1", "property": "electric field gradients and quadrupole couplings", "method": {"name": "r²SCAN", "program": "dft", "known_error": "In our tests on 74 crystals, none a known magnet or with a U, 83 quadrupole couplings lay typically 10% from the measured ones, but small ones can be far off, and in four salts with nearly degenerate d orbitals Fe's Mössbauer splittings were mostly 1.6 to 3 times too large."}, "notes": ["The gradients are for atoms at rest. Vzz is the tensor's principal value of largest size. A coupling is the size of eQVzz/h, for the isotope's tabulated quadrupole moment Q (Stone, IAEA, INDC(NDS)-0833, 2021). A site's number counts its element's sites in the structure's order.", "Spin–orbit coupling is left out, which can move the gradients at and beside Sn. In our tests it moved some heavy elements' by next to nothing, and Bi's in Bi₂Se₃ by over half.", "The gradients are those of the magnetic state, whose order, uneven filling of the orbitals or slight distortion can give a site a gradient or an asymmetry that the structure's symmetry forbids. Where it makes a site's atoms differ, the largest is given. An NQR line leaves out the hyperfine field of that order, which would split it."], "caution": "Some of these results are doubtful; see the notes after them.", "structure": {"cell": {"a": 4.456, "b": 6.507, "c": 9.156}, "sites": [["Sr", "2a", 0, 0.1281, 0], ["La", "2b", 0.5, 0.3615, 0.3657], ["Sn", "2a", 0, 0.4033, 0.6433], ["Sn", "2b", 0.5, 0.122, 0.7191]], "relaxed_in": "r²SCAN", "starting_structure": "a calculated one from the Alexandria database"}, "values": {"sites": {"Sr": {"Vzz_1e21_V_per_m2": 1.33, "asymmetry": 0.39, "isotope": "87Sr", "quadrupole_coupling_size_MHz": 9.8, "highest_NQR_line_MHz": 1.61}, "La": {"Vzz_1e21_V_per_m2": 5.77, "asymmetry": 0.48, "Vzz_axis": "towards a neighbouring Sn", "isotope": "139La", "quadrupole_coupling_size_MHz": 28.8, "highest_NQR_line_MHz": 6.02}, "Sn1": {"Vzz_1e21_V_per_m2": -15.9, "asymmetry": 0.05}, "Sn2": {"Vzz_1e21_V_per_m2": -19.1, "asymmetry": 0.57}}}, "ground_state": {"method": "r²SCAN", "program": "dft", "energy_above_hull_meV_per_atom": 43, "magnetic_order": "ferromagnetic"}, "notes_on_the_results": {"notes": ["At Sr, Sn1 and Sn2, a coarser mesh of k-points may change the gradient by up to a quarter, or by 0.04 × 10²¹ V/m² where it is small.", "The remaining notes are on the crystal's structure and ground state.", "DFT often gives a metal weak moments that the real one lacks, so this one's may not be real."]}, "run_times": {"this_property": ["r²SCAN single point with electric field gradients, 2 runs (8 atoms, spin-polarised): 99 s (700 k-points) and 3.0 min (1,540 k-points) on 16 vCPUs (AMD EPYC)."]}}